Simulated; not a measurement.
{"formula": "LiF", "space_group": "Fm-3m", "property": "the optical frequencies, with the atoms that move in each", "method": {"name": "lattice dynamics at Γ, starting from the crystal as relaxed in LAK", "program": "VASP 6.6.1", "run_in": "LAK", "as_run": ["VASP calculated the vibrations at Γ from displacements in LAK, for the relaxed crystal."], "in_general": "The harmonic frequencies at the zone centre of the primitive cell are calculated in the ground state's own method and magnetic order, for a metal or an insulator. They leave out the longitudinal shift, anharmonicity and the rest of the zone, so they can't show that a crystal is stable. Against 15 or more crystals' measurements, r²SCAN's and HSE06's highest frequency was typically 2 or 3% off, more if soft. Our DFT code gives the force constants, or VASP the forces on displaced atoms, from which our own scripts take them. The scripts impose the crystal's symmetry and the acoustic sum rule, and find the modes."}, "notes": ["VASP calculated the vibrations at Γ from displacements in LAK, for the relaxed crystal."], "values": {"lowest_optical_vibration_at_Γ_in_cm⁻¹": 327, "highest_vibration_at_Γ_without_the_longitudinal_shift_in_cm⁻¹": 327}, "structure": {"cell": {"a": 3.995}, "sites": [["Li", "4a", 0, 0, 0], ["F", "4b", 0.5, 0.5, 0.5]], "relaxed_in": "LAK", "starting_structure": "a measured one from the Crystallography Open Database"}, "notes_on_the_results": {"notes": ["Optical vibrations at Γ in cm⁻¹: 327 (×3). Its kinetic energy is 73% Li and 27% F. In a polar crystal these are the transverse frequencies.", "Each element's frequency in cm⁻¹, if one of its atoms moved in every primitive cell, all in step, with the other atoms held, as a root mean square over sites and directions: Li 280 and F 169. That leaves out the forces between an atom and its own copies, the nearest 2.8 Å away, so an atom that moved alone could be far faster. The root mean square of all the frequencies at Γ, with the three acoustic ones as zero, is 231 cm⁻¹."]}, "run_times": {"this_calculation": ["VASP, LAK forces in one displaced cell for Γ phonons, 4 runs (2 atoms, 8×8×8 k-mesh): 13 to 15 s each on 16 vCPUs, summing to 54 s."]}}